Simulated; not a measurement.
{"material": "amorphous SiO₂/largely crystalline HfO₂ with an oxide layer of 50% Ca and 50% Nb, at 3.6×10¹⁴ cations/cm²", "family": "thinner and thicker dipole layers between amorphous silica and largely crystalline hafnia", "design": {"dopant": "Ca", "codopant": "Nb", "share": 50, "cations": 4}, "added_cations_1e14_per_cm2": {"Ca": 1.81, "Nb": 1.81}, "method": "Learned potentials made this structure. NEP89 quenched the two films, and PET-MAD relaxed them, and then, with every mass set to 25 u, melted the middle of the stack at 5000 K, held it at 3200 K for 4.5 ps, cooled it to 1400 K in 9 ps and then to 100 K, and relaxed it. r²SCAN at 500 eV (PAW, Γ point, dipole correction) then relaxed it for up to 12 steps, towards 0.12 eV/Å. Atoms tagged 0 stayed where the potentials put them, and those tagged 2 moved as one body. The undoped stacks' and crystalline oxides' values were calculated beforehand in the DFT code, with the same PAW files. A threshold shift is the vacuum step of a blank, which is the same stack with a layer of HfO₂, less this stack's. The blank's layer has as many cations as this one. What HSE06 adds to the blank is taken from a blank with eight. No cell was tested for whether bonds still join the silica to the hafnia.", "check_against_measurements": "At this dose the method failed its check. With La, Al and Y, mean shifts from the blank were 0.165 V off, where predicting no shift gives 0.166, though the three came out in the measured order. From the stack with no layer, which wasn't the check's zero, they were 0.05 V off. The measured values were interpolated or scaled from other doses, and the other elements and quantities are unchecked at this one. No measured shift was compared for Ca. No measured shift was compared for Nb.", "limits": "There is no silicon channel, gate metal or fixed charge, and the layer was put at the interface by hand. The potentials have no explicit long-range electrostatics. PET-MAD's energies favour large dipoles more than r²SCAN's do, so it probably exaggerates differences between layers. The slab's free faces can set its gap. The melt's height is fixed by an assumed volume for each oxide, which the added thickness mostly repeats.", "note": "This is one small glass. Its step scatters from glass to glass by 0.6 to 1.2 V, depending on the layer, so only the mean of many is a prediction. A state's shares are as the DFT code divides it among the atoms, and another division would give other shares.", "zero_of_the_shifts": "The blank only adds HfO₂ to HfO₂, which should shift nothing, yet its vacuum step lies 0.21 ± 0.05 V from that of the stack with no layer, for an unknown cause. So the zero of these shifts is unsure by about that much, and those from the blank were mostly more negative than the measured ones.", "threshold_shift_of_all_cells_V": {"mean": -0.224, "standard_error": 0.067, "cells": 128, "mean_from_the_stack_with_no_layer": -0.011}, "r2SCAN": {"vacuum_step_hafnia_less_silica_eV": -1.402, "slab_gap_eV": 3.136, "highest_filled_state_shares": {"O": 0.95, "Si": 0.03, "Hf": 0.01, "Nb": 0.0, "Ca": 0.01}, "lowest_empty_state_shares": {"O": 0.32, "Si": 0.0, "Hf": 0.06, "Nb": 0.62, "Ca": 0.0}, "threshold_shift_V": -0.06, "largest_force_left_eV_per_angstrom": 0.085, "dopants": {"Ca": {"effective_coordination_number": 4.63, "oxygen_bond_angstrom": 2.327, "share_of_its_oxygens_on_Si": 0.89, "share_of_its_oxygens_on_Hf": 0.33}, "Nb": {"effective_coordination_number": 5.65, "oxygen_bond_angstrom": 1.98, "share_of_its_oxygens_on_Si": 0.33, "share_of_its_oxygens_on_Hf": 0.67}}, "Si_O_Si_bridges": 42, "oxygens_on_one_Si": 12, "O_O_bonds": 0}, "structure_from_the_learned_potentials": {"cell_angstrom": [10.5, 10.5, 28.0], "elements": "O Si O Si O O Si Si O Si O Si O O O O Si O O O O Si Si O O O Si O O O O O Si O O O O Si O O O O Si O O Si Si Si O O O Si O O Si O O O O O O Si Si O O O O O Si Si Si Si O O O O O Hf O Hf O Hf O O O O Hf O O O Hf O O O Hf Hf O O O O O Hf O O O Hf O O O O O Hf Hf Hf Hf Hf Hf O O Hf O O O O Hf Hf O Hf O O Hf O Hf O O O O Hf Hf Hf O O O O Nb O Ca Nb O O O O Ca O O", "tags": "11000111100000111010100001100110101010001001010000001100100111111111110012121112111122121221121111122122122212211212212221221212222211112212121111111111111", "positions_angstrom": [[3.468, 9.192, 13.078], [7.39, 3.761, 11.033], [5.775, 4.204, 5.727], [0.482, 7.724, 6.37], [7.397, 4.171, 7.737], [2.806, 3.601, 10.09], [5.644, 10.279, 11.228], [3.727, 10.137, 14.396], [7.082, 5.147, 10.269], [7.151, 4.893, 6.29], [1.87, 5.605, 8.606], [2.647, 4.184, 8.616], [4.549, 8.046, 6.628], [10.038, 4.964, 7.602], [7.12, 2.658, 9.853], [8.912, 5.501, 15.117], [6.423, 6.545, 9.988], [0.224, 9.252, 5.826], [7.696, 7.648, 9.874], [6.677, 8.81, 7.741], [6.474, 3.546, 12.33], [1.114, 0.074, 6.278], [10.056, 5.0, 5.97], [2.691, 8.866, 8.531], [0.391, 0.531, 7.647], [1.081, 4.434, 11.867], [2.215, 3.309, 11.569], [0.072, 7.45, 7.946], [1.223, 1.496, 5.497], [10.234, 5.992, 10.18], [0.907, 8.421, 12.886], [8.544, 4.627, 5.466], [2.822, 9.211, 10.111], [0.797, 4.043, 5.49], [10.041, 0.042, 12.166], [3.434, 2.932, 5.781], [6.812, 10.154, 10.046], [5.918, 7.465, 7.259], [4.088, 4.281, 7.88], [10.306, 6.548, 5.488], [5.528, 1.194, 11.972], [8.363, 1.619, 7.832], [0.286, 5.98, 8.626], [9.973, 1.229, 9.877], [2.669, 10.062, 6.332], [8.928, 6.713, 14.058], [9.507, 0.617, 8.454], [7.537, 9.067, 9.087], [5.611, 6.534, 8.551], [2.092, 7.518, 6.318], [8.942, 9.605, 8.559], [4.738, 3.371, 6.684], [9.906, 6.187, 12.776], [1.43, 1.894, 11.644], [7.131, 2.637, 8.221], [1.788, 3.089, 7.744], [3.588, 5.22, 16.823], [5.706, 2.26, 7.454], [6.842, 6.506, 6.322], [7.748, 7.17, 12.958], [4.252, 9.915, 10.433], [2.417, 8.006, 12.652], [6.208, 7.647, 12.698], [5.608, 6.974, 11.31], [3.481, 3.38, 12.545], [2.663, 7.863, 11.022], [6.189, 9.222, 12.347], [1.491, 10.102, 10.417], [0.472, 0.724, 11.064], [10.142, 5.079, 11.602], [1.808, 2.898, 6.106], [3.081, 8.616, 6.966], [0.053, 0.032, 16.729], [2.001, 8.934, 22.53], [0.436, 2.94, 16.766], [5.502, 8.932, 22.526], [2.128, 7.86, 18.589], [0.336, 6.773, 18.391], [5.49, 7.83, 18.58], [3.752, 2.534, 22.092], [5.09, 9.714, 15.131], [3.842, 1.417, 18.394], [9.218, 8.172, 14.792], [4.694, 4.501, 14.619], [3.754, 4.004, 20.701], [7.254, 4.002, 20.71], [5.366, 3.759, 16.419], [2.01, 6.491, 22.474], [8.952, 7.76, 18.459], [0.251, 4.006, 20.714], [7.251, 2.53, 22.097], [2.704, 6.656, 13.507], [5.573, 0.073, 18.886], [9.001, 6.49, 22.482], [3.829, 6.658, 18.376], [0.103, 1.392, 18.257], [5.439, 7.184, 14.003], [2.304, 9.893, 15.205], [2.053, 5.31, 18.893], [2.005, 3.682, 22.522], [7.256, 1.277, 20.51], [5.551, 9.209, 16.997], [3.76, 6.532, 20.516], [0.244, 1.28, 20.516], [7.08, 4.83, 16.922], [5.504, 5.121, 20.998], [0.249, 9.252, 20.716], [7.254, 6.53, 20.519], [5.651, 2.427, 18.003], [3.75, 9.252, 20.709], [9.0, 3.681, 22.53], [9.166, 4.361, 16.846], [3.978, 6.338, 14.926], [3.753, 7.783, 22.103], [1.919, 9.372, 17.155], [0.251, 7.785, 22.11], [9.002, 5.122, 21.006], [1.943, 2.665, 18.798], [5.503, 1.238, 22.462], [7.252, 7.782, 22.106], [3.75, 1.277, 20.51], [7.369, 10.323, 16.901], [7.254, 9.249, 20.712], [5.503, 6.488, 22.476], [8.902, 8.855, 16.783], [0.25, 2.534, 22.1], [3.443, 2.746, 16.805], [5.503, 10.366, 20.993], [0.254, 6.533, 20.524], [9.0, 8.933, 22.534], [2.0, 10.369, 20.999], [5.499, 3.68, 22.523], [7.113, 6.492, 18.315], [1.792, 0.165, 18.764], [9.053, 0.182, 18.916], [9.048, 5.285, 18.672], [2.0, 1.242, 22.467], [9.0, 10.369, 21.0], [7.291, 1.206, 18.384], [2.005, 5.122, 21.0], [3.775, 10.318, 17.285], [8.998, 1.239, 22.473], [8.719, 2.542, 17.789], [5.432, 5.336, 18.877], [5.059, 2.573, 13.343], [0.53, 5.346, 16.942], [0.25, 10.008, 14.231], [1.988, 3.932, 17.431], [8.98, 3.958, 11.458], [0.36, 8.059, 16.829], [5.992, 2.463, 15.024], [3.888, 7.725, 16.53], [9.78, 8.309, 11.457], [3.837, 1.2, 13.975], [7.131, 7.76, 16.675]]}, "structure_after_r2SCAN": {"cell_angstrom": [10.5, 10.5, 28.0], "elements": "O Si O Si O O Si Si O Si O Si O O O O Si O O O O Si Si O O O Si O O O O O Si O O O O Si O O O O Si O O Si Si Si O O O Si O O Si O O O O O O Si Si O O O O O Si Si Si Si O O O O O Hf O Hf O Hf O O O O Hf O O O Hf O O O Hf Hf O O O O O Hf O O O Hf O O O O O Hf Hf Hf Hf Hf Hf O O Hf O O O O Hf Hf O Hf O O Hf O Hf O O O O Hf Hf Hf O O O O Nb O Ca Nb O O O O Ca O O", "tags": "11000111100000111010100001100110101010001001010000001100100111111111110012121112111122121221121111122122122212211212212221221212222211112212121111111111111", "positions_angstrom": [[3.369, 9.002, 12.929], [7.345, 3.712, 11.031], [5.775, 4.204, 5.727], [0.482, 7.724, 6.37], [7.397, 4.171, 7.737], [2.771, 3.546, 10.072], [5.641, 10.176, 11.223], [3.57, 9.986, 14.225], [7.062, 5.13, 10.306], [7.151, 4.893, 6.29], [1.87, 5.605, 8.606], [2.647, 4.184, 8.616], [4.549, 8.046, 6.628], [10.038, 4.964, 7.602], [7.075, 2.635, 9.839], [8.751, 5.262, 14.952], [6.399, 6.517, 9.979], [0.224, 9.252, 5.826], [7.669, 7.632, 9.872], [6.677, 8.81, 7.741], [6.435, 3.458, 12.322], [1.114, 0.074, 6.278], [10.056, 5.0, 5.97], [2.691, 8.866, 8.531], [0.391, 0.531, 7.647], [1.032, 4.371, 11.818], [2.166, 3.241, 11.543], [0.072, 7.45, 7.946], [1.223, 1.496, 5.497], [10.186, 5.942, 10.15], [0.801, 8.29, 12.799], [8.544, 4.627, 5.466], [2.804, 9.165, 10.101], [0.797, 4.043, 5.49], [9.958, -0.076, 12.037], [3.434, 2.932, 5.781], [6.823, 10.128, 10.063], [5.918, 7.465, 7.259], [4.088, 4.281, 7.88], [10.306, 6.548, 5.488], [5.531, 1.095, 11.937], [8.363, 1.619, 7.832], [0.286, 5.98, 8.626], [9.98, 1.252, 9.854], [2.669, 10.062, 6.332], [8.77, 6.51, 13.943], [9.507, 0.617, 8.454], [7.537, 9.067, 9.087], [5.611, 6.534, 8.551], [2.092, 7.518, 6.318], [8.942, 9.605, 8.559], [4.738, 3.371, 6.684], [9.808, 6.091, 12.694], [1.352, 1.847, 11.67], [7.131, 2.637, 8.221], [1.788, 3.089, 7.744], [3.313, 4.838, 16.498], [5.706, 2.26, 7.454], [6.842, 6.506, 6.322], [7.57, 6.916, 12.864], [4.266, 9.783, 10.433], [2.289, 7.847, 12.51], [6.076, 7.522, 12.646], [5.478, 6.93, 11.232], [3.417, 3.304, 12.529], [2.528, 7.763, 10.886], [6.176, 9.106, 12.34], [1.527, 10.117, 10.406], [0.445, 0.671, 11.03], [10.092, 4.99, 11.538], [1.808, 2.898, 6.106], [3.081, 8.616, 6.966], [-0.139, -0.387, 16.431], [1.806, 8.378, 22.199], [0.256, 2.469, 16.429], [5.306, 8.376, 22.195], [1.933, 7.356, 18.338], [0.139, 6.287, 18.096], [5.28, 7.322, 18.284], [3.557, 1.979, 21.761], [4.908, 9.528, 14.978], [3.665, 0.994, 18.109], [9.048, 7.98, 14.63], [4.718, 4.254, 14.496], [3.559, 3.448, 20.37], [7.058, 3.447, 20.38], [5.19, 3.473, 16.354], [1.815, 5.935, 22.144], [8.765, 7.262, 18.223], [0.056, 3.451, 20.383], [7.056, 1.974, 21.766], [2.568, 6.44, 13.267], [5.447, -0.432, 18.566], [8.806, 5.934, 22.151], [3.609, 6.205, 18.079], [-0.077, 0.924, 17.956], [5.258, 7.035, 13.915], [2.147, 9.716, 15.02], [1.849, 4.775, 18.583], [1.81, 3.127, 22.191], [7.06, 0.722, 20.18], [5.392, 8.812, 16.744], [3.565, 5.976, 20.185], [0.049, 0.725, 20.185], [6.98, 4.431, 16.688], [5.309, 4.566, 20.668], [0.054, 8.697, 20.386], [7.059, 5.975, 20.189], [5.471, 1.993, 17.814], [3.555, 8.696, 20.379], [8.804, 3.126, 22.199], [9.012, 3.915, 16.55], [3.808, 6.02, 14.672], [3.558, 7.228, 21.772], [1.773, 8.887, 16.873], [0.056, 7.23, 21.779], [8.806, 4.567, 20.675], [1.744, 2.142, 18.46], [5.308, 0.683, 22.131], [7.056, 7.227, 21.775], [3.555, 0.722, 20.18], [7.175, 9.956, 16.572], [7.058, 8.694, 20.381], [5.308, 5.932, 22.145], [8.751, 8.538, 16.655], [0.055, 1.979, 21.769], [3.309, 2.354, 16.545], [5.307, 9.81, 20.662], [0.058, 5.977, 20.194], [8.804, 8.378, 22.203], [1.805, 9.814, 20.668], [5.304, 3.124, 22.192], [6.955, 6.07, 18.011], [1.544, -0.374, 18.477], [8.856, -0.387, 18.552], [8.926, 4.785, 18.38], [1.805, 0.687, 22.136], [8.805, 9.814, 20.669], [7.113, 0.777, 18.073], [1.809, 4.567, 20.669], [3.583, 9.851, 17.125], [8.802, 0.684, 22.142], [8.581, 2.087, 17.556], [5.195, 4.787, 18.467], [5.005, 2.43, 13.29], [0.366, 4.892, 16.614], [0.066, 9.885, 14.105], [1.788, 3.466, 17.102], [8.944, 3.859, 11.418], [0.166, 7.632, 16.605], [5.889, 2.176, 14.961], [3.612, 7.376, 16.257], [9.641, 8.184, 11.414], [3.701, 1.043, 13.814], [6.976, 7.396, 16.45]]}, "run_times": ["melt and quench of 2 cells with the learned potential PET-MAD, 64 runs (155 atoms): 2,238 to 5,243 s each on 4 vCPUs (AMD EPYC, Intel Xeon).", "r²SCAN relaxation, 128 runs (155 atoms): 98 to 640 s each on 16 vCPUs (AMD EPYC, Intel Xeon).", "HSE06 single point, 4 runs (155 atoms): 400 to 647 s each on 16 vCPUs (AMD EPYC)."]}